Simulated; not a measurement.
{"formula": "NdYbSe3", "space_group": "Cmcm", "property": "electronic permittivity and Born charges", "method": {"name": "HSE06 perturbation theory, with the ions held, on the structure from r²SCAN+rVV10, in its magnetic order and averaged over that order's domains", "program": "our DFT code", "known_error": "In our tests of HSE06 on 15 magnetic insulators, beside four in which it gave no value or didn't finish, the electronic permittivity was typically 6% from the measured one, and no crystal's mean error was much over 10%, except in two compounds of Eu, whose values were 20 and 51% too high, but no tested crystal had 4f in the core."}, "notes": ["HSE06, or a U, can also open a gap in a crystal that is really a metal, and an insulator's response then doesn't apply to it.", "The structure's stability wasn't tested in HSE06.", "The values leave out spin–orbit coupling.", "The remaining notes are on the crystal's structure and ground state.", "One compound that might be among its lowest competing phases, Nd₄Yb₁₁Se₂₂ (structure by analogy, space group C2/m, with 37 atoms in its primitive cell), went uncalculated, so the energy above the hull may be too low.", "Nd is calculated as trivalent, with its 4f electrons held in the core, so their moment and levels are left out. Its PAW file is pslibrary's, regenerated with an added f projector that was set by agreement with VASP.", "r²SCAN binds trivalent Yb too weakly, by about 0.6 eV for each Yb atom beyond its usual error, and divalent YbCl₂ by 0.4, in our tests against measurement. It also puts Yb's filled 4f levels too high, which narrows the gap of a compound of divalent Yb or closes it.", "r²SCAN+rVV10 can give a metal moments that are too large, or that the real one lacks, and can choose the wrong order."], "caution": "Some of these results are doubtful; see the notes after them.", "structure": {"cell": {"a": 4.029, "b": 13.077, "c": 9.916}, "sites": [["Nd", "4c", 0, 0.2517, 0.25], ["Yb", "4a", 0, 0, 0], ["Se", "4c", 0, 0.9129, 0.25], ["Se", "8f", 0, 0.355, 0.5657]], "relaxed_in": "r²SCAN+rVV10", "starting_structure": "a measured one from the Crystallography Open Database"}, "values": {"electronic_permittivity": null, "refractive_index": null, "principal_refractive_indices": null, "birefringence": null, "reflectance_below_the_gap": null, "electronic_polarisability_Å3_per_formula_unit": null, "electronic_permittivity_tensor": null, "born_charges_e": null}, "ground_state": {"method": "r²SCAN+rVV10", "program": "our DFT code", "energy_above_hull_meV_per_atom": 35, "magnetic_order_without_the_4f_moments_of_Nd": "antiferromagnetic"}, "notes_on_the_results": {"notes": ["The numbers that follow are only as calculated, and are too unsure to count as results. The response to a field didn't converge with the k-points of our usual mesh, and a run on a finer one gave no result.", "Electronic permittivity ε∞, with the ions held: 7.74 along a, 7.29 along b and 7.32 along c, with a mean of 7.45. Well below the gap and above the vibrations, the mean gives a refractive index of 2.729, and the birefringence is 0.082.", "Born charges in e, as means over directions: Nd +3.98 (principal values +3.69, +3.79 and +4.46), Yb +3.85 (principal values +3.23, +4.09 and +4.24), Se1 −2.52 (principal values −2.88, −2.58 and −2.11), Se2 −2.65 (principal values −3.22, −3.06 and −1.69).", "The crystal has no gap in r²SCAN+rVV10, and a separate run found one of 1.06 eV in HSE06.", "Where the gap without exact exchange is narrow or closed, as it is here, HSE06's electronic permittivity can be far off.", "The remaining notes are on the crystal's structure and ground state.", "With an open 4f shell on Yb, the crystal may really have a gap: in our tests r²SCAN left none in NaYbS₂, to which HSE06 gave 2.2 eV."]}, "run_times": {"this_property": ["Our DFT code, HSE06 single point (20 atoms, 20 k-points, spin-polarised): 2.4 h on 16 vCPUs (AMD EPYC).", "Our DFT code, HSE06 DFPT permittivity and Born charges with their ground state (20 atoms, 20 k-points, spin-polarised): 2.3 h on 32 vCPUs (AMD EPYC).", "Our DFT code, PBEsol+U single point, 4 runs (20 atoms, spin-polarised): from 51 s (12 k-points, light settings) to 89 s (20 k-points) on 4 vCPUs (AMD EPYC), summing to 4.8 min.", "Our DFT code, PBEsol+U single point, 3 runs (20 atoms, spin-polarised): from 2.2 min (20 k-points) to 3.3 min (180 k-points) on 16 vCPUs (AMD EPYC), summing to 8.6 min.", "Our DFT code, PBEsol+U single point (20 atoms, 180 k-points, spin-polarised): 6.9 min on 32 vCPUs (AMD EPYC).", "Our DFT code, PBEsol+U search for the lowest filling of the orbitals, 2 runs (20 atoms, 6 k-points, spin-polarised, light settings): 65 s to 8.8 min each on 4 vCPUs (AMD EPYC).", "Our DFT code, PBEsol+U single point with band energies, with its SCF unconverged (20 atoms, 180 k-points, bands at 150 k-points, spin-polarised): 4.2 min on 16 vCPUs (AMD EPYC).", "Our DFT code, PBEsol+U single point with band energies (20 atoms, 180 k-points, bands at 150 k-points, spin-polarised): 4.6 min on 16 vCPUs (AMD EPYC).", "Our DFT code, HSE06 DFPT permittivity and Born charges with their ground state, out of memory (20 atoms, 60 k-points, spin-polarised): 7.7 h on 32 vCPUs (AMD EPYC).", "Together these used 366 vCPU-hours."]}}